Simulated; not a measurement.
{"film": "amorphous SiO₂ of low density", "guest": "Fe", "method": "Plane-wave PAW DFT in our DFT code, at Γ, in fixed periodic cells with one added atom of the guest. Many starts were proposed by a learned potential, and r²SCAN found every structure here, with a cutoff of 330 eV, coarse grids and a held total spin. Energies are single points at those structures, with a free spin and the program's search for lower electronic states, in r²SCAN, r²SCAN+rVV10 and PBEsol at 570 eV, and in HSE06 and DD-PBE0 at 510 eV. (The cutoffs are smooth, and the program's warnings quote their upper ends, 10% higher.) Another method may prefer another site, spin or path than r²SCAN's. DD-PBE0 is PBE0 with 1/ε∞ of exact exchange, here 0.51. A full shell with a wide gap was tested for a magnetic state only in r²SCAN. There is no spin–orbit coupling, and no thermal or zero-point term. A cell's highest filled and lowest empty Kohn–Sham levels are given where they lie at the guest, shifted for its images, which can put them outside the gap.", "cells": "The film is modelled by 5 periodic cells, with no surface, which were chosen from 12 for a low energy and a wide gap. Each was built from chosen groups, with no dangling bond, by Wooten, Winer and Weaire's bond switching on our own rough springs, at a chosen 1.8 g/cm³, so its chemistry is assumed, and a deposited film has more defects. The learned potential PET-MAD-S 1.6 then relaxed each, with or without a brief anneal, and kept whichever of 60 or more local disturbances lowered it, and r²SCAN+rVV10 relaxed it to zero stress. This record uses 2 of them.", "check_against_measurements": "We found no measured energy of solution or charge level to check these against. Ten ions' bonds in silica, two silicate glasses and As₂Se₃ were a mean of 3.7% from those in X-ray absorption, and mostly too long, which missed our mark of 3%. The measured ions have compensating charges nearby, which these lack, and six are in a glass of another composition.", "known_errors": "Cells scatter by a median 0.14 eV, and in 10 trials another seed's first search moved the stablest energy by a mean of 0.15 eV (each about 6% of a typical one), and at worst by 0.65 eV. In cells four times as large, 9 energies at charge +1 moved by a mean of 0.02 eV (about 1%), 16 at +2 by 0.10 eV (2%), and 10 at higher charges by 0.25 eV (5%), and at worst by 0.53 eV. About a tenth of charged sites have a potential that is centred away from the guest, and can be further off. VASP's r²SCAN, at the same structures, differed from 21 energies of solution by a mean of 0.04 eV (1.5%). A search twice as hard found a site over 0.1 eV lower for 16 of 81 charges, and ended that much higher for 3. Real films have rarer and deeper sites, and other defects, than a few small cells do, and their density may differ.", "film_alone": {"atoms_in_a_cell": {"Si": 36, "O": 72}, "density_g_per_cm3": 1.97, "r²SCAN_permittivity_at_Γ_as_a_median_of_three_cells": {"static": 3.31, "optical": 1.98}, "gap_at_Γ_eV": {"r²SCAN": 6.48, "r²SCAN+rVV10": 6.36, "PBEsol": 5.73, "HSE06": 7.53, "DD-PBE0": 10.99}}, "definitions": "An energy of solution is that of moving one atom from its own crystal (ferromagnetic bcc Fe, relaxed in each semilocal method on a dense mesh), or from the vacuum, to the lowest site found in a cell. Any electrons go to or from the middle of that method's gap. A real contact sets another Fermi level, and each eV higher adds the charge × 1 eV, so a negative energy needn't mean that the metal dissolves. A charge is the whole cell's, and needn't be the guest's oxidation state. Its images are corrected by Kumagai and Oba's scheme. Charges from −1 to +2 were tried. A learned potential relaxed over 100 starts in a cell, in its voids and its bonds, and at each charge r²SCAN relaxed the lowest few and some others. The guest replaces no atom, so a slow reaction with the film could end lower. A charge has values only if r²SCAN leaves no loose electron, hole or spin in the film in at least half of the cells, though the film's own bonds may take up or give a pair of electrons. A level under 0 or over the gap lies in a band. Two of the film's atoms count as bonded up to 0.33 Å over their covalent radii's sum, unless both are Si, Ge, B or P and they share two or more N, O or C neighbours. A bond is listed as broken or made only if their distance also changes by over 0.5 Å, and a metal's contacts with metals, Si or Ge aren't listed.", "stablest_charge_at_mid-gap": {"r²SCAN": "+1", "r²SCAN+rVV10": "+1", "PBEsol": "+1", "HSE06": "+1", "DD-PBE0": "+2"}, "its_mean_energy_of_solution_eV": {"from_its_crystal": {"r²SCAN": 2.94, "r²SCAN+rVV10": 2.88, "PBEsol": 3.74}, "from_the_free_atom": {"r²SCAN": -1.68, "r²SCAN+rVV10": -2.0, "PBEsol": -1.92, "HSE06": -1.44, "DD-PBE0": -2.06}}, "references'_moments_μB": {"the_free_atom": 4.0, "an_atom_of_its_crystal": {"r²SCAN": 2.6, "r²SCAN+rVV10": 2.6, "PBEsol": 2.1}}, "mean_charge_levels_over_the_valence_edge_eV": {"r²SCAN": {"+2/+1": 2.31, "+1/0": 3.7, "0/−1": 5.36}, "r²SCAN+rVV10": {"+2/+1": 2.31, "+1/0": 3.74, "0/−1": 5.36}, "PBEsol": {"+2/+1": 1.92, "+1/0": 3.25, "0/−1": 4.6}, "HSE06": {"+2/+1": 3.39, "+1/0": 4.51, "0/−1": 6.48}, "DD-PBE0": {"+2/+1": 6.02, "+1/0": 6.69, "0/−1": 9.35}}, "methods_agree_on": {"the_stablest_charge": false, "the_sign_from_its_crystal": true, "the_sign_from_the_free_atom": true}, "by_charge": {"−1": {"mean_from_its_crystal_eV": {"r²SCAN": 5.53, "r²SCAN+rVV10": 5.62, "PBEsol": 5.86}, "mean_from_the_free_atom_eV": {"r²SCAN": 0.9, "r²SCAN+rVV10": 0.73, "PBEsol": 0.2, "HSE06": 2.02, "DD-PBE0": 3.52}, "r²SCAN_lowest_sites": {"cell 1": {"from_its_crystal_eV": 5.34, "charge_correction_in_that_eV": 0.47, "film's_bonds_changed": {"broken": {"Si–O": 1}, "made": {"Si–Si": 1}}, "neighbours_Å": "O 1.90, O 2.10, Si 2.29, Si 2.37", "guest's_Bader_charge_e": 0.61, "cell's_moment_μB": 3.0, "guest's_Hirshfeld_moment_μB": 2.9, "highest_filled_level": {"over_the_film's_valence_edge_eV": 5.15, "share_on_the_guest": 0.79}, "lowest_empty_level": {"over_the_film's_valence_edge_eV": 6.84, "share_on_the_guest": 0.75}, "atoms_within_3.6_Å_of_the_guest_xyz": "O 0.40 -1.81 0.40; O -1.66 0.93 -0.87; Si 1.92 1.20 -0.32; Si -0.11 1.88 -1.43; O -1.37 -0.20 2.24; O 1.16 0.24 2.86; O 1.48 2.45 -1.31; O -0.17 1.19 -2.94; Si 0.45 -3.15 -0.41; O 2.50 1.79 1.12; O -1.27 -1.27 -2.88; Si -0.24 -0.32 3.42; Si -0.07 -0.32 -3.44; O 3.30 0.53 -0.93; O 1.30 -1.06 -3.04; Si -3.19 1.35 -0.55; Si 1.79 1.72 2.55; Si -2.98 -0.11 1.99"}, "cell 2": {"from_its_crystal_eV": 5.72, "charge_correction_in_that_eV": 0.4, "film's_bonds_changed": {"broken": {"Si–O": 1}}, "neighbours_Å": "O 1.88, Si 2.20, O 2.51", "guest's_Bader_charge_e": 0.46, "cell's_moment_μB": 3.0, "guest's_Hirshfeld_moment_μB": 2.94, "highest_filled_level": {"over_the_film's_valence_edge_eV": 6.0, "share_on_the_guest": 0.81}, "atoms_within_3.6_Å_of_the_guest_xyz": "O -0.71 1.72 0.30; Si -0.54 -1.80 1.15; O -0.81 -0.29 -2.36; Si -2.28 1.54 0.35; O -2.84 0.62 -0.91; O -0.80 -1.41 2.79; Si -2.38 0.22 -2.40; O 0.55 -3.05 1.37; O -1.94 -2.72 0.83; Si 0.28 -0.58 -3.53"}}}, "0": {"mean_from_its_crystal_eV": {"r²SCAN": 3.41, "r²SCAN+rVV10": 3.44, "PBEsol": 4.12}, "mean_from_the_free_atom_eV": {"r²SCAN": -1.22, "r²SCAN+rVV10": -1.45, "PBEsol": -1.54, "HSE06": -0.7, "DD-PBE0": -0.34}, "r²SCAN_lowest_sites": {"cell 1": {"from_its_crystal_eV": 3.27, "film's_bonds_changed": {"broken": {"Si–O": 1}}, "neighbours_Å": "O 1.80, O 2.22, Si 2.35", "guest's_Bader_charge_e": 0.92, "cell's_moment_μB": 4.0, "guest's_Hirshfeld_moment_μB": 3.61, "highest_filled_level": {"over_the_film's_valence_edge_eV": 2.96, "share_on_the_guest": 0.91}, "lowest_empty_level": {"over_the_film's_valence_edge_eV": 4.93, "share_on_the_guest": 0.87}, "atoms_within_3.6_Å_of_the_guest_xyz": "O 1.34 0.95 -0.74; O -1.23 0.90 1.61; Si 0.41 -2.05 -1.07; O 1.24 1.43 2.34; Si -0.17 0.88 2.90; O -1.48 2.33 -1.40; Si 2.12 2.33 -0.87; O -0.88 -2.48 -2.00; Si -2.86 1.06 1.37; O 1.68 -1.97 -2.13; O 0.71 -3.33 -0.08; O -3.36 -0.27 0.58; O -0.10 -0.65 3.42; O -1.14 -0.15 -3.37"}, "cell 2": {"from_its_crystal_eV": 3.55, "film's_bonds_changed": {"broken": {"Si–O": 1}}, "neighbours_Å": "O 1.84, Si 2.36, O 2.40", "guest's_Bader_charge_e": 0.97, "cell's_moment_μB": 4.0, "guest's_Hirshfeld_moment_μB": 3.62, "highest_filled_level": {"over_the_film's_valence_edge_eV": 3.0, "share_on_the_guest": 0.42}, "lowest_empty_level": {"over_the_film's_valence_edge_eV": 4.9, "share_on_the_guest": 0.88}, "atoms_within_3.6_Å_of_the_guest_xyz": "O 0.40 -0.58 1.70; Si -1.32 -1.96 0.02; O 0.03 2.14 -1.07; O 2.50 -0.64 -0.68; O 1.65 2.67 0.81; O -0.36 0.76 -3.17; O -0.60 -3.16 0.91; O -2.70 -1.75 0.93; Si 0.18 -1.00 3.22; Si 0.53 3.37 -0.07; O -1.62 -2.74 -1.42; Si 2.90 -2.00 0.16; Si -0.03 2.27 -2.73"}}}, "+1": {"mean_from_its_crystal_eV": {"r²SCAN": 2.94, "r²SCAN+rVV10": 2.88, "PBEsol": 3.74}, "mean_from_the_free_atom_eV": {"r²SCAN": -1.68, "r²SCAN+rVV10": -2.0, "PBEsol": -1.92, "HSE06": -1.44, "DD-PBE0": -1.54}, "r²SCAN_lowest_sites": {"cell 1": {"from_its_crystal_eV": 2.99, "charge_correction_in_that_eV": 0.44, "film's_bonds_changed": "none", "neighbours_Å": "O 1.95, O 2.05, O 2.28", "guest's_Bader_charge_e": 0.85, "cell's_moment_μB": 3.0, "guest's_Hirshfeld_moment_μB": 2.92, "highest_filled_level": {"over_the_film's_valence_edge_eV": 3.0, "share_on_the_guest": 0.85}, "lowest_empty_level": {"over_the_film's_valence_edge_eV": 5.07, "share_on_the_guest": 0.79}, "atoms_within_3.6_Å_of_the_guest_xyz": "O -1.05 0.89 1.38; O 1.76 -0.23 -1.02; O -0.47 -0.35 -2.20; Si 1.13 -0.16 -2.55; Si -2.68 0.47 1.43; O -2.72 -1.05 0.96; Si -0.41 2.25 2.12; O 0.99 -2.62 1.67; O 1.16 1.97 2.34; Si 3.30 -0.36 -0.34; O 0.55 3.23 -1.12; Si -1.87 0.04 -3.04; O -2.90 0.70 -2.01"}, "cell 2": {"from_its_crystal_eV": 2.9, "charge_correction_in_that_eV": 0.45, "film's_bonds_changed": "none", "neighbours_Å": "O 2.10, O 2.12, O 2.19, O 2.40", "guest's_Bader_charge_e": 0.86, "cell's_moment_μB": 3.0, "guest's_Hirshfeld_moment_μB": 2.89, "highest_filled_level": {"over_the_film's_valence_edge_eV": 3.54, "share_on_the_guest": 0.9}, "atoms_within_3.6_Å_of_the_guest_xyz": "O -1.63 -0.93 -0.95; O 0.91 1.76 0.76; O 1.39 -1.52 -0.75; O -1.58 1.26 1.28; Si -0.47 2.43 1.40; O 2.49 -0.51 1.45; Si 2.79 -1.39 0.10; Si -1.61 -0.96 -2.62; Si -2.66 -1.81 -0.02; O -2.76 -1.07 1.39; O -0.15 -1.56 -2.95; Si 1.10 -2.29 -2.20; Si -2.57 0.28 2.20; Si 2.29 2.63 0.40"}}}, "+2": {"mean_from_its_crystal_eV": {"r²SCAN": 3.87, "r²SCAN+rVV10": 3.75, "PBEsol": 4.69}, "mean_from_the_free_atom_eV": {"r²SCAN": -0.76, "r²SCAN+rVV10": -1.14, "PBEsol": -0.97, "HSE06": -1.07, "DD-PBE0": -2.06}, "r²SCAN_lowest_sites": {"cell 1": {"from_its_crystal_eV": 3.84, "charge_correction_in_that_eV": 1.79, "film's_bonds_changed": "none", "neighbours_Å": "O 1.98, O 2.00, O 2.09, O 2.16, O 2.28", "guest's_Bader_charge_e": 1.47, "cell's_moment_μB": 4.0, "guest's_Hirshfeld_moment_μB": 3.62, "highest_filled_level": {"over_the_film's_valence_edge_eV": -0.41, "share_on_the_guest": 0.91}, "lowest_empty_level": {"over_the_film's_valence_edge_eV": 1.22, "share_on_the_guest": 0.88}, "atoms_within_3.6_Å_of_the_guest_xyz": "O -1.46 -1.33 0.07; O 1.08 1.50 0.76; O 1.21 -1.26 -1.15; O 0.08 1.55 -1.50; O 1.03 -1.49 1.38; Si 0.75 2.63 -0.44; Si 1.39 -2.41 0.07; Si -2.22 -1.42 1.61; Si -1.22 -2.74 -0.88; Si 0.61 -1.58 -2.71; O -2.60 0.08 1.96; Si 2.16 1.62 2.06; Si 0.38 -1.64 2.94; O -0.81 -2.30 -2.37; O 0.11 -3.40 -0.19; Si 0.57 1.37 -3.09; O 0.34 -0.18 -3.42; O -1.15 -2.07 2.61"}, "cell 2": {"from_its_crystal_eV": 3.9, "charge_correction_in_that_eV": 1.75, "film's_bonds_changed": "none", "neighbours_Å": "O 2.05, O 2.08, O 2.20, O 2.22", "guest's_Bader_charge_e": 1.51, "cell's_moment_μB": 4.0, "guest's_Hirshfeld_moment_μB": 3.69, "highest_filled_level": {"over_the_film's_valence_edge_eV": -0.74, "share_on_the_guest": 0.94}, "lowest_empty_level": {"over_the_film's_valence_edge_eV": 0.94, "share_on_the_guest": 0.9}, "atoms_within_3.6_Å_of_the_guest_xyz": "O 1.30 1.27 -0.95; O -1.82 -0.98 -0.26; O 0.94 0.03 1.99; O 0.66 -2.03 0.61; O -2.19 1.46 0.14; Si 0.89 -1.62 2.21; O -1.45 1.47 -2.29; Si -3.09 0.12 -0.12; Si 2.92 0.80 -1.29; Si -1.89 2.49 -1.11; Si 0.92 2.84 -1.50; O -0.62 -3.00 -1.40; O 2.57 -0.50 -2.13; Si -2.08 -2.50 -0.99; Si 0.69 -3.30 -0.52; O 1.62 2.52 1.66; O -0.50 3.29 -0.84; Si 1.87 1.27 2.66"}}}}, "doubts": ["The cells are too small for a higher charge, which may be stabler."], "run_times": ["the guest's starting places, by geometry alone, 2 runs: 7 to 8 s each on 4 vCPUs (AMD EPYC 9755).", "relaxations with a learned potential, and not DFT, 16 runs (109 atoms): 6 to 24 s each on one shared H100.", "relaxations at each charge, in r²SCAN at the searches' cutoff, in our DFT code, 2 runs (109 atoms): 322 to 368 s each on one H100.", "single points in r²SCAN, then r²SCAN+rVV10, then PBEsol, with the search for lower states, in our DFT code, 10 runs (108 to 109 atoms): 68 to 568 s each on 8 vCPUs (AMD EPYC, AMD EPYC 9755, Intel Xeon).", "single points in HSE06, then DD-PBE0, with the search for lower states, in our DFT code, 2 runs (108 atoms): 13 to 14 s each on one H200.", "single points in HSE06, then DD-PBE0, with the search for lower states, in our DFT code, 8 runs (109 atoms): 44 to 58 s each on one H100.", "relaxations of the film with the guest taken out, in r²SCAN at the searches' cutoff, in our DFT code, 2 runs (108 atoms): 218 to 339 s each on 4 vCPUs (AMD EPYC 9755).", "the free atom in r²SCAN, in our DFT code (1 atoms): 56 s on 8 vCPUs (AMD EPYC).", "the free atom in r²SCAN+rVV10, in our DFT code (1 atoms): 90 s on 8 vCPUs (AMD EPYC).", "the free atom in PBEsol, in our DFT code (1 atoms): 75 s on 8 vCPUs (AMD EPYC).", "the free atom in HSE06, in our DFT code (1 atoms): 60 s on 8 vCPUs (AMD EPYC).", "the free atom in DD-PBE0, in our DFT code (1 atoms): 593 s on 8 vCPUs (AMD EPYC 9755).", "the guest's own crystal, relaxed in r²SCAN, in our DFT code (1 atoms): 8 s on 8 vCPUs (AMD EPYC).", "the guest's own crystal, relaxed in r²SCAN+rVV10, in our DFT code (1 atoms): 10 s on 8 vCPUs (AMD EPYC).", "the guest's own crystal, relaxed in PBEsol, in our DFT code (1 atoms): 7 s on 8 vCPUs (AMD EPYC)."]}